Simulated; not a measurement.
{"material": "amorphous Si₂₉In₂₀Te₅₁", "family": "selector and phase-change alloys", "design": {"base": "Te", "second": "In", "second_percent": 20, "third": "Si", "third_percent": 29, "fourth": null, "fourth_percent": 0}, "nominal_atomic_percent": {"In": 20.0, "Si": 29.0, "Te": 51.0}, "method": "One cell of this glass, which learned potentials quenched from the melt and DFT then relaxed. One cell's values scatter about the glass's. The melts were cooled under a load, which was chosen to bring six trial glasses near their measured densities. So fast a quench leaves more disorder than a real glass has, and the composition may really crystallise or unmix. The cells were relaxed in r²SCAN+rVV10 at one k-point, without spin, first by VASP and then more tightly by our DFT code, which moved this cell's atoms by up to 1.55 Å. The density, the neighbours, the spectrum and HSE06's levels are our DFT code's, of the cells as it left them. The moduli, the formation energy and any dielectric constant are VASP's, of the cells as VASP had left them. A cell counts as relaxed if no force is over 0.15 eV/Å. A learned potential proposes how the ions follow a strain or a field, and directions in which it slides are pinned. That can leave one cell's modulus a fifth too high. The moduli are Voigt's averages, an upper bound. Neighbours are counted within 0.4 Å of the sum of their covalent radii but not across four-membered rings, and their means are over the atoms. The mean bond length averages each kind of bond's median. The formation energy is from the elements' crystals and molecules, whose runs had their own cutoff and k-meshes, with no correction. The electrons' responses are plain r²SCAN's. The spectrum is our DFT code's, of independent electrons on a 2×2×2 mesh, with the empty bands raised by HSE06's shift. Tauc's line is fitted where α is 100,000 to 400,000 per cm. The index is at 1550 nm, from that spectrum alone. The index leaves out the defects' absorption, below the Tauc gap or under 0.25 eV in r²SCAN. From that cut up to the foot of the range of Tauc's fit, or to 0.2 eV above the cut if that is higher, ε₂ is capped by a curve of Tauc's form, (1 − cut/E)², which is scaled to meet the spectrum there, so that ε₂ falls to zero with no step. That shape is a choice. The cut, and the share of ε₂ that the cap keeps, are the whole glass's. A nearly gapless cell's index can be a fifth from the others'. In plain r²SCAN this cell's gap is 0.60 eV at Γ, but 0.31 eV on the spectrum's mesh, so a gap at Γ overstates its band gap.", "check_against_measurements": {"summary": "Against measurements on chalcogenide films and glasses, this method's mean error, and its root-mean-square error in a change, were: density 3% low and 4% (32 cases, and 1 with no value); Young's modulus 14% low and 20% (32 cases); index 7% high and 11% (18 cases); dielectric constant κ 4% high and 24% (8 cases, and 2 with no value); Tauc gap 22% low and 29% (27 cases). Over amorphous materials of all sorts, they were 1% high and 2% for 50 bond lengths, and 1% high and 13% for 53 coordination numbers. Between like materials the Tauc gap did no better than predicting no change. There were too few cases to judge dielectric constant κ. No formation energy or thermal conductivity was compared. The check didn't have the cap on the spectrum, or our DFT code's relaxation, spectra and levels, so the errors with those are untested.", "properties": {"density": {"bar": "met", "least_change_taken_as_resolved": "10%"}, "Young's modulus": {"bar": "missed, with an error in a change of 20%, against a bar of 13% and 44% for predicting no change", "least_change_taken_as_resolved": "22%"}, "refractive index": {"bar": "missed, with an error in a change of 11%, against a bar of 3.5% and 22% for predicting no change", "least_change_taken_as_resolved": "13%"}, "mean bond length": {"bar": "missed, with an error in a change of 2.7% among films, against a bar of 2% and 22% for predicting no change", "least_change_taken_as_resolved": "4%"}, "mean coordination number": {"bar": "missed, with an error in a change of 13% (15% among films), against a bar of 10% and 69% for predicting no change", "least_change_taken_as_resolved": "17%"}}, "failed": {"Tauc gap, between like materials": "an error in a change of 29%, against a bar of 9% and 24% for predicting no change"}}, "atoms_in_the_cell": {"In": 20, "Si": 29, "Te": 51}, "density_g_per_cm3": 4.8, "youngs_modulus_gpa": null, "mean_coordination": 2.98, "mean_bond_length_angstrom": 2.643, "formation_energy_ev_per_atom": -0.093, "refractive_index": 3.297, "tauc_gap_ev": 1.058, "bulk_modulus_gpa": null, "shear_modulus_gpa": null, "hse06_gap_between_levels_at_gamma_ev": 0.824, "failures": ["It gave no response to a field. As VASP had left it, its gap in r²SCAN is under 0.25 eV, which is too narrow for a finite field."], "structure_from_the_learned_potential": {"cubic_cell_side_angstrom": 14.885, "positions_angstrom": {"In": [[14.073, 4.417, 11.897], [5.08, 6.105, 1.291], [1.508, 0.792, 3.752], [9.371, 3.477, 8.105], [7.681, 13.342, 9.974], [5.258, 0.742, 12.371], [12.868, 9.513, 7.675], [10.416, 13.315, 8.924], [6.425, 5.252, 4.693], [6.423, 8.765, 3.819], [11.897, 4.666, 0.931], [2.095, 0.149, 0.681], [1.704, 11.529, 13.514], [9.891, 2.451, 3.993], [13.57, 4.849, 5.186], [3.691, 3.022, 9.285], [11.157, 0.711, 5.811], [5.373, 0.676, 5.518], [14.411, 0.497, 11.462], [6.342, 11.988, 6.598]], "Si": [[3.23, 13.288, 10.005], [4.325, 11.369, 10.75], [2.542, 5.031, 4.316], [2.226, 11.649, 6.345], [10.066, 0.998, 0.498], [0.263, 6.284, 6.654], [1.897, 13.219, 8.067], [6.839, 5.675, 10.14], [14.733, 0.884, 7.563], [10.321, 12.31, 1.395], [12.662, 7.974, 14.194], [1.356, 8.145, 5.707], [4.287, 5.078, 12.65], [5.483, 12.185, 0.137], [9.383, 8.241, 10.025], [11.624, 2.484, 14.399], [13.569, 11.936, 6.784], [6.642, 14.162, 0.643], [10.139, 5.872, 12.545], [13.333, 9.792, 0.68], [7.856, 6.252, 12.163], [3.198, 7.238, 4.63], [11.237, 7.087, 10.866], [14.434, 13.516, 8.245], [14.72, 9.391, 4.42], [0.224, 11.627, 5.061], [12.598, 5.56, 9.667], [8.611, 14.476, 14.199], [8.302, 11.874, 2.609]], "Te": [[3.141, 2.866, 12.38], [7.722, 3.087, 5.798], [13.206, 13.062, 10.412], [0.124, 2.441, 9.518], [5.067, 0.007, 9.474], [11.304, 5.394, 7.439], [2.803, 9.664, 11.724], [3.149, 12.031, 1.035], [2.229, 9.5, 7.663], [8.139, 0.913, 12.143], [14.157, 6.005, 14.619], [4.452, 3.823, 3.163], [13.994, 1.635, 14.001], [11.453, 10.274, 2.292], [11.215, 5.014, 3.652], [8.366, 10.546, 4.839], [5.919, 12.373, 12.518], [7.717, 6.546, 2.531], [10.179, 10.113, 8.573], [9.87, 12.323, 13.784], [5.207, 7.322, 6.206], [4.171, 12.208, 4.838], [0.56, 4.595, 2.935], [5.064, 1.168, 0.333], [11.097, 1.325, 8.616], [14.407, 7.285, 8.924], [0.41, 8.915, 2.002], [13.827, 1.853, 5.411], [7.946, 7.007, 8.344], [7.939, 8.796, 12.073], [10.941, 3.491, 12.14], [12.536, 8.336, 5.13], [7.266, 14.112, 3.088], [7.853, 14.296, 6.85], [3.879, 8.555, 2.602], [8.565, 2.741, 1.54], [11.487, 14.461, 2.057], [6.605, 4.685, 13.732], [3.039, 6.467, 14.281], [2.19, 4.534, 6.803], [14.88, 13.131, 3.127], [10.342, 6.994, 14.84], [7.007, 10.341, 1.018], [4.417, 6.303, 10.414], [7.106, 3.239, 9.762], [2.09, 14.119, 12.178], [13.861, 11.77, 14.106], [6.073, 10.542, 9.076], [2.289, 0.533, 6.827], [11.288, 12.738, 6.003], [12.544, 9.005, 11.907]]}}, "structure_relaxed_by_dft": {"cubic_cell_side_angstrom": 14.93, "positions_angstrom": {"In": [[14.205, 4.474, 11.863], [5.448, 7.661, 0.191], [2.713, 14.744, 3.846], [9.372, 3.513, 8.04], [7.735, 13.486, 10.166], [5.29, 0.75, 12.397], [12.847, 9.569, 7.688], [10.372, 13.499, 8.828], [6.321, 5.215, 4.346], [6.374, 8.777, 3.794], [11.877, 4.621, 0.938], [2.221, 0.244, 0.819], [1.69, 11.529, 13.647], [9.915, 2.447, 3.992], [13.546, 4.789, 5.296], [3.547, 2.978, 9.374], [11.368, 0.804, 5.766], [5.454, 0.921, 5.543], [14.474, 0.486, 11.533], [6.35, 12.128, 6.814]], "Si": [[3.151, 13.295, 10.157], [4.332, 11.394, 10.876], [2.531, 4.924, 4.318], [2.195, 11.576, 6.472], [10.169, 0.975, 0.484], [0.206, 6.278, 6.696], [1.853, 13.184, 8.178], [6.791, 5.653, 10.074], [14.799, 0.867, 7.564], [10.312, 12.351, 1.521], [12.631, 7.949, 14.228], [1.345, 8.051, 5.666], [4.214, 5.136, 12.754], [5.522, 12.228, 0.158], [9.407, 8.239, 9.994], [11.724, 2.449, 14.405], [13.585, 11.969, 6.801], [6.708, 14.215, 0.663], [10.135, 5.819, 12.474], [13.308, 9.773, 0.708], [7.847, 6.192, 12.083], [3.18, 7.157, 4.53], [11.258, 7.084, 10.841], [14.441, 13.551, 8.28], [14.787, 9.383, 4.436], [0.245, 11.61, 5.121], [12.605, 5.566, 9.61], [8.665, 14.527, 14.25], [8.276, 11.976, 2.752]], "Te": [[3.178, 2.858, 12.446], [7.743, 3.183, 5.705], [13.187, 13.181, 10.424], [0.155, 2.407, 9.556], [4.913, 0.004, 9.562], [11.202, 5.558, 7.427], [2.926, 9.646, 11.987], [3.183, 12.151, 1.081], [2.245, 9.368, 7.657], [8.177, 1.0, 12.22], [14.115, 5.971, 14.663], [4.336, 3.513, 3.33], [14.106, 1.66, 14.061], [11.463, 10.301, 2.353], [11.26, 4.987, 3.65], [8.248, 10.611, 4.956], [5.991, 12.374, 12.594], [7.72, 6.679, 2.484], [10.217, 10.179, 8.645], [9.875, 12.316, 13.948], [5.199, 7.197, 6.081], [4.165, 12.166, 4.999], [0.462, 4.673, 3.005], [5.119, 1.158, 0.298], [11.207, 1.473, 8.546], [14.396, 7.356, 8.943], [0.306, 8.802, 2.011], [14.029, 1.848, 5.365], [7.883, 7.071, 8.323], [7.957, 8.736, 12.068], [11.118, 3.482, 12.137], [12.581, 8.375, 5.142], [7.281, 14.265, 3.137], [7.848, 14.437, 7.026], [3.773, 8.771, 2.691], [8.694, 2.761, 1.475], [11.575, 14.49, 2.065], [6.567, 4.86, 13.769], [2.881, 6.336, 14.433], [2.174, 4.605, 6.871], [0.192, 13.227, 3.271], [10.307, 6.908, 14.792], [7.052, 10.4, 1.09], [4.389, 6.295, 10.463], [7.039, 3.212, 9.622], [2.072, 14.141, 12.352], [13.895, 11.764, 14.206], [5.921, 10.457, 9.115], [2.323, 0.412, 6.884], [11.36, 12.841, 5.941], [12.492, 9.017, 11.953]]}}, "structure_as_vasp_had_left_it": {"cubic_cell_side_angstrom": 14.931, "positions_angstrom": {"In": [[14.206, 4.426, 11.889], [5.283, 6.527, 1.239], [1.682, 0.689, 3.758], [9.379, 3.496, 8.043], [7.636, 13.553, 10.082], [5.221, 0.78, 12.431], [12.926, 9.567, 7.716], [10.359, 13.455, 8.88], [6.559, 5.426, 4.682], [6.285, 9.004, 3.886], [11.902, 4.595, 0.918], [2.14, 0.164, 0.683], [1.678, 11.547, 13.62], [9.886, 2.42, 4.037], [13.622, 4.853, 5.216], [3.528, 3.096, 9.462], [11.284, 0.744, 5.817], [5.344, 0.548, 5.29], [14.464, 0.481, 11.517], [6.5, 12.008, 6.722]], "Si": [[3.174, 13.328, 10.122], [4.33, 11.414, 10.832], [2.627, 5.033, 4.276], [2.276, 11.63, 6.407], [10.111, 0.935, 0.483], [0.296, 6.257, 6.714], [1.898, 13.201, 8.136], [6.825, 5.67, 10.109], [14.858, 0.87, 7.57], [10.306, 12.277, 1.385], [12.683, 7.911, 14.205], [1.32, 8.111, 5.711], [4.263, 5.232, 12.789], [5.48, 12.197, 0.132], [9.456, 8.23, 9.987], [11.668, 2.408, 14.397], [13.64, 11.984, 6.783], [6.673, 14.17, 0.631], [10.157, 5.814, 12.476], [13.335, 9.741, 0.673], [7.88, 6.234, 12.111], [3.169, 7.269, 4.61], [11.293, 7.048, 10.827], [14.493, 13.557, 8.262], [14.774, 9.405, 4.439], [0.289, 11.643, 5.084], [12.615, 5.505, 9.599], [8.613, 14.515, 14.212], [8.312, 11.818, 2.641]], "Te": [[3.171, 2.962, 12.549], [7.683, 3.1, 5.767], [13.222, 13.149, 10.393], [0.167, 2.424, 9.554], [4.875, 0.111, 9.562], [11.235, 5.532, 7.407], [2.819, 9.704, 11.852], [3.143, 12.141, 1.087], [2.172, 9.466, 7.689], [8.11, 1.046, 12.231], [14.171, 5.931, 14.667], [4.617, 3.995, 3.103], [14.059, 1.619, 14.067], [11.453, 10.246, 2.262], [11.279, 4.948, 3.644], [8.479, 10.614, 4.924], [5.967, 12.382, 12.575], [7.979, 6.864, 2.782], [10.245, 10.155, 8.612], [9.862, 12.33, 13.819], [5.136, 7.36, 6.229], [4.277, 12.154, 4.938], [0.597, 4.557, 2.952], [5.071, 1.126, 0.368], [11.207, 1.452, 8.596], [14.438, 7.282, 8.968], [0.265, 8.71, 2.031], [13.971, 1.848, 5.401], [7.913, 7.065, 8.336], [8.044, 8.771, 12.068], [11.1, 3.461, 12.129], [12.563, 8.412, 5.151], [7.349, 14.119, 3.071], [7.802, 14.471, 6.972], [3.691, 8.696, 2.633], [8.65, 2.709, 1.517], [11.518, 14.422, 2.037], [6.63, 4.817, 13.762], [2.962, 6.583, 14.392], [2.246, 4.543, 6.81], [0.077, 13.135, 3.131], [10.351, 6.896, 14.794], [6.961, 10.316, 1.012], [4.43, 6.356, 10.489], [7.026, 3.232, 9.646], [2.081, 14.179, 12.336], [13.87, 11.745, 14.185], [5.971, 10.487, 9.137], [2.359, 0.427, 6.831], [11.38, 12.793, 5.956], [12.548, 8.976, 11.927]]}}, "notes_on_the_results": {"why_null": "Values of youngs_modulus_gpa, bulk_modulus_gpa and shear_modulus_gpa that aren't known to be sound are left out."}, "run_times": ["melt and quench on a learned NEP in LAMMPS, and an anneal on PET-MAD-S 1.6, 6 runs (100 atoms): 815 to 931 s each on 4 vCPUs (AMD EPYC, Intel Xeon).", "r²SCAN+rVV10 relaxation in our DFT code, 6 runs (100 atoms): 139 to 538 s each on 8 vCPUs (AMD EPYC, Intel Xeon).", "r²SCAN optical spectrum and HSE06 levels in our DFT code, 6 runs (100 atoms): 113 to 172 s each on 16 vCPUs (AMD EPYC)."]}